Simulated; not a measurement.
{"formula": "CoGeSe", "space_group": "P2_1", "property": "spin–orbit splittings at the band edges", "method": {"name": "r²SCAN with spin–orbit coupling", "program": "dft", "known_error": "In our tests on 11 semiconductors with no atom heavier than tellurium, r²SCAN's split-off energies were typically 5% under the measured ones (in Carrier and Wei, arXiv:cond-mat/0403409), while its gaps are usually too narrow, and its spin splittings have had only one test against measurement (Sakano et al., arXiv:1205.3005)."}, "notes": ["The bands, and so the gap, were made self-consistent with spin–orbit coupling, with no atom moved.", "Coordinates of k are in the reciprocal axes of the conventional cell.", "The remaining notes are on the crystal's structure and ground state.", "r²SCAN puts the magnetic metals Cr, Fe and Co too low in energy beside many of their compounds, so this crystal's energy above the hull may be too high."], "caution": "Some of these results are doubtful; see the notes after them.", "values": {"r²SCAN_gap_without_the_coupling_eV": 0.4, "r²SCAN_gap_with_the_coupling_eV": 0.39, "valence_top_at": "near k = (0.37, 0, 0.12)", "conduction_bottom_at": "near k = (0.03, 0.01, −0.45)", "valence_spin_splitting_meV": 19, "conduction_spin_splitting_meV": 22, "conduction_spin_splitting_coefficient_α_eV_Å": 0.18}, "structure": {"cell": {"a": 5.957, "b": 5.869, "c": 6.01, "beta": 115.68}, "sites": [["Ge", "2a", 0.149, 0, 0.1222], ["Ge", "2a", 0.3504, 0.4962, 0.4219], ["Co", "2a", 0.2648, 0.1436, 0.5423], ["Co", "2a", 0.2815, 0.6426, 0.0326], ["Se", "2a", 0.1512, 0.7667, 0.6195], ["Se", "2a", 0.3395, 0.2706, 0.9265]], "relaxed_in": "r²SCAN", "starting_structure": "a guess, made by putting other elements into a known structure and scaling its cell"}, "ground_state": {"method": "r²SCAN", "program": "dft", "energy_above_hull_meV_per_atom": 56, "magnetic_order": "none"}, "notes_on_the_results": {"notes": ["r²SCAN's gap with the coupling, 0.39 eV, is well under HSE06's with spin–orbit coupling, 0.81, which can make the spin splittings many times too large.", "Without the coupling, neither edge is a threefold level that lies clear of the other bands, so no split-off energy is given.", "Spins at the valence edge: the band's two branches lie 19 meV apart. The edge lies 0.155 Å⁻¹ from the zone-boundary point k = (0.5, 0, 0), where time reversal makes them meet, and 83 meV higher than the band there. That is more than the splitting, so the edge has been moved by something else, and no linear coefficient describes it. Close to that point the band's branches part by 2αk, with α of 0.31 eV Å roughly along [1 0 0] and 0.06 across it, which doesn't count as the edge's.", "Spins at the conduction edge: the band's two branches lie 22 meV apart. The edge lies 0.077 Å⁻¹ from the zone-boundary point k = (0, 0, 0.5), where time reversal makes them meet, and 5.4 meV lower than the band there. Near that point they part by 2αk, with a linear coefficient α of 0.18 eV Å roughly along [1 0 3] and next to nothing across it. The spins keep mostly to one axis, along [1 0 0]. Their component along it makes up 97% of their squared length, with each direction of k weighted by its splitting squared. Rashba's pattern makes up 67% of the spins' squared length, with the same weights.", "The remaining notes are on the crystal's structure and ground state.", "Another structure of this formula, one built by analogy in space group Pbca, lies 11 meV per atom below the crystal.", "In r²SCAN, a gap as narrow as this crystal's is often half the real one, or less."]}, "run_times": {"this_property": ["r²SCAN+SOC single point with band energies (12 atoms, 96 k-points, with a search for the band edges over many further k-points): 86 s on 16 vCPUs (AMD EPYC)."]}}